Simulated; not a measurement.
{"series": "A molecule breaks one of a surface atom's bonds (the etchant: HF; the proton's relay: H₂O; the atom's end groups: (SH); the atom's bonds to the solid: 3; the kind of bond: one to the solid)", "what_changes": "the surface and its site, and where an atom has unlike bonds the one that breaks", "about": "These values are gathered from the members' own records, and the series may have further members that aren't given here. A pair of members is compared in the methods that have both. The methods disagree on it if two put it in opposite orders, each by more than any stated margin, and it's otherwise too close to tell if one is within that margin. Signs are counted likewise. A percentage is null where the mean size is within the margin. Agreement between methods doesn't show that they're right.", "quantities": [{"quantity": "the barrier from the lowest earlier minimum on the surface to the saddle, in eV", "methods_and_checks": ["Plane-wave PAW DFT on slabs in the DFT code, with no zero-point terms. A learned potential proposed the structures, r²SCAN+rVV10 converged them, and any other method is a single point on those. Where 17 saddles from the same search were set against experiments, mostly for small molecules on silicon and metals, r²SCAN+rVV10's energy from the gas was off by 0.38 eV on average (70% of their mean size), and too low in 16. Against seven measured activation energies of eliminations from silanes, halodisilanes and germanes in the gas, r²SCAN+rVV10 with zero-point terms was off by 0.18 eV on average (8%), and missed our mark on the changes between like reactions (0.28 eV off, or about 100% of their mean size). On those molecules ωB97M-V (7%) and CCSD(T) (5%) met our marks. The highest step of one atom's removal didn't predict the measured activation energies of eight whole etches of Si and SiO₂, and missed our mark. Three of those, all by halogens or their atoms, had a stage for which no path to a stable product was found, and the other five were off by 0.8 eV on average (about 80%). RPBE has no dispersion term, so can put a state that dispersion binds, as it does a large adsorbed molecule, far too high. The methods' agreement is therefore also counted without it."], "members": [{"member": "Ge(100)-(2×1), with one SH and one H on each dimer, and every SH on the same side of the row; site 2; (*Ge)₂(*GeH)Ge(SH); bond to *Ge (a back bond)", "r²SCAN+rVV10": 1.89, "HSE06-D3(BJ)": 2.22, "rev-vdW-DF2": 1.78, "RPBE": 2.17, "ωB97M-V": 2.33}, {"member": "Ge(100)-(2×1), with one SH and one H on each dimer, and every SH on the same side of the row; site 2; (*Ge)₂(*GeH)Ge(SH); bond to *GeH (a dimer bond)", "r²SCAN+rVV10": 1.57, "HSE06-D3(BJ)": 1.66, "rev-vdW-DF2": 1.42, "RPBE": 1.73, "ωB97M-V": 1.75}], "agreement": {"margin": 0.03, "all methods but RPBE": {"on_each_member's_sign": {"agree": 2, "disagree": 0}, "on_each_pair's_order": {"agree": 1, "disagree": 0}}, "all methods": {"on_each_member's_sign": {"agree": 2, "disagree": 0}, "on_each_pair's_order": {"agree": 1, "disagree": 0}}, "HSE06-D3(BJ) against r²SCAN+rVV10": {"on_each_member's_sign": {"agree": 2, "disagree": 0}, "on_each_pair's_order": {"agree": 1, "disagree": 0}, "mean_difference": 0.21, "mean_absolute_difference_as_percent_of_the_mean_size": 12.1, "mean_absolute_difference_in_changes_between_members_as_percent_of_their_mean_size": 75.0}, "rev-vdW-DF2 against r²SCAN+rVV10": {"on_each_member's_sign": {"agree": 2, "disagree": 0}, "on_each_pair's_order": {"agree": 1, "disagree": 0}, "mean_difference": -0.13, "mean_absolute_difference_as_percent_of_the_mean_size": 7.5, "mean_absolute_difference_in_changes_between_members_as_percent_of_their_mean_size": 12.5}, "ωB97M-V against r²SCAN+rVV10": {"on_each_member's_sign": {"agree": 2, "disagree": 0}, "on_each_pair's_order": {"agree": 1, "disagree": 0}, "mean_difference": 0.31, "mean_absolute_difference_as_percent_of_the_mean_size": 17.9, "mean_absolute_difference_in_changes_between_members_as_percent_of_their_mean_size": 81.3}, "RPBE against r²SCAN+rVV10": {"on_each_member's_sign": {"agree": 2, "disagree": 0}, "on_each_pair's_order": {"agree": 1, "disagree": 0}, "mean_difference": 0.22, "mean_absolute_difference_as_percent_of_the_mean_size": 12.7, "mean_absolute_difference_in_changes_between_members_as_percent_of_their_mean_size": 37.5}}}, {"quantity": "the largest rise on the whole way from the reactants to the products, any desorption included, in eV", "methods_and_checks": ["Plane-wave PAW DFT on slabs in the DFT code, with no zero-point terms. A learned potential proposed the structures, r²SCAN+rVV10 converged them, and any other method is a single point on those. Where 17 saddles from the same search were set against experiments, mostly for small molecules on silicon and metals, r²SCAN+rVV10's energy from the gas was off by 0.38 eV on average (70% of their mean size), and too low in 16. Against seven measured activation energies of eliminations from silanes, halodisilanes and germanes in the gas, r²SCAN+rVV10 with zero-point terms was off by 0.18 eV on average (8%), and missed our mark on the changes between like reactions (0.28 eV off, or about 100% of their mean size). On those molecules ωB97M-V (7%) and CCSD(T) (5%) met our marks. The highest step of one atom's removal didn't predict the measured activation energies of eight whole etches of Si and SiO₂, and missed our mark. Three of those, all by halogens or their atoms, had a stage for which no path to a stable product was found, and the other five were off by 0.8 eV on average (about 80%). RPBE has no dispersion term, so can put a state that dispersion binds, as it does a large adsorbed molecule, far too high. The methods' agreement is therefore also counted without it."], "members": [{"member": "Ge(100)-(2×1), with one SH and one H on each dimer, and every SH on the same side of the row; site 2; (*Ge)₂(*GeH)Ge(SH); bond to *Ge (a back bond)", "r²SCAN+rVV10": 1.89, "HSE06-D3(BJ)": 2.22, "rev-vdW-DF2": 1.78, "RPBE": 2.17, "ωB97M-V": 2.33}, {"member": "Ge(100)-(2×1), with one SH and one H on each dimer, and every SH on the same side of the row; site 2; (*Ge)₂(*GeH)Ge(SH); bond to *GeH (a dimer bond)", "r²SCAN+rVV10": 1.57, "HSE06-D3(BJ)": 1.66, "rev-vdW-DF2": 1.42, "RPBE": 1.73, "ωB97M-V": 1.75}], "agreement": {"margin": 0.03, "all methods but RPBE": {"on_each_member's_sign": {"agree": 2, "disagree": 0}, "on_each_pair's_order": {"agree": 1, "disagree": 0}}, "all methods": {"on_each_member's_sign": {"agree": 2, "disagree": 0}, "on_each_pair's_order": {"agree": 1, "disagree": 0}}, "HSE06-D3(BJ) against r²SCAN+rVV10": {"on_each_member's_sign": {"agree": 2, "disagree": 0}, "on_each_pair's_order": {"agree": 1, "disagree": 0}, "mean_difference": 0.21, "mean_absolute_difference_as_percent_of_the_mean_size": 12.1, "mean_absolute_difference_in_changes_between_members_as_percent_of_their_mean_size": 75.0}, "rev-vdW-DF2 against r²SCAN+rVV10": {"on_each_member's_sign": {"agree": 2, "disagree": 0}, "on_each_pair's_order": {"agree": 1, "disagree": 0}, "mean_difference": -0.13, "mean_absolute_difference_as_percent_of_the_mean_size": 7.5, "mean_absolute_difference_in_changes_between_members_as_percent_of_their_mean_size": 12.5}, "ωB97M-V against r²SCAN+rVV10": {"on_each_member's_sign": {"agree": 2, "disagree": 0}, "on_each_pair's_order": {"agree": 1, "disagree": 0}, "mean_difference": 0.31, "mean_absolute_difference_as_percent_of_the_mean_size": 17.9, "mean_absolute_difference_in_changes_between_members_as_percent_of_their_mean_size": 81.3}, "RPBE against r²SCAN+rVV10": {"on_each_member's_sign": {"agree": 2, "disagree": 0}, "on_each_pair's_order": {"agree": 1, "disagree": 0}, "mean_difference": 0.22, "mean_absolute_difference_as_percent_of_the_mean_size": 12.7, "mean_absolute_difference_in_changes_between_members_as_percent_of_their_mean_size": 37.5}}}, {"quantity": "the saddle's energy from the gas, in eV", "methods_and_checks": ["Plane-wave PAW DFT on slabs in the DFT code, with no zero-point terms. A learned potential proposed the structures, r²SCAN+rVV10 converged them, and any other method is a single point on those. Where 17 saddles from the same search were set against experiments, mostly for small molecules on silicon and metals, r²SCAN+rVV10's energy from the gas was off by 0.38 eV on average (70% of their mean size), and too low in 16. Against seven measured activation energies of eliminations from silanes, halodisilanes and germanes in the gas, r²SCAN+rVV10 with zero-point terms was off by 0.18 eV on average (8%), and missed our mark on the changes between like reactions (0.28 eV off, or about 100% of their mean size). On those molecules ωB97M-V (7%) and CCSD(T) (5%) met our marks. The highest step of one atom's removal didn't predict the measured activation energies of eight whole etches of Si and SiO₂, and missed our mark. Three of those, all by halogens or their atoms, had a stage for which no path to a stable product was found, and the other five were off by 0.8 eV on average (about 80%). RPBE has no dispersion term, so can put a state that dispersion binds, as it does a large adsorbed molecule, far too high. The methods' agreement is therefore also counted without it."], "members": [{"member": "Ge(100)-(2×1), with one SH and one H on each dimer, and every SH on the same side of the row; site 2; (*Ge)₂(*GeH)Ge(SH); bond to *Ge (a back bond)", "r²SCAN+rVV10": 0.79, "HSE06-D3(BJ)": 1.2, "rev-vdW-DF2": 0.79, "RPBE": 1.75, "ωB97M-V": 1.32}, {"member": "Ge(100)-(2×1), with one SH and one H on each dimer, and every SH on the same side of the row; site 2; (*Ge)₂(*GeH)Ge(SH); bond to *GeH (a dimer bond)", "r²SCAN+rVV10": 0.41, "HSE06-D3(BJ)": 0.61, "rev-vdW-DF2": 0.39, "RPBE": 1.34, "ωB97M-V": 0.69}], "agreement": {"margin": 0.03, "all methods but RPBE": {"on_each_member's_sign": {"agree": 2, "disagree": 0}, "on_each_pair's_order": {"agree": 1, "disagree": 0}}, "all methods": {"on_each_member's_sign": {"agree": 2, "disagree": 0}, "on_each_pair's_order": {"agree": 1, "disagree": 0}}, "HSE06-D3(BJ) against r²SCAN+rVV10": {"on_each_member's_sign": {"agree": 2, "disagree": 0}, "on_each_pair's_order": {"agree": 1, "disagree": 0}, "mean_difference": 0.305, "mean_absolute_difference_as_percent_of_the_mean_size": 50.8, "mean_absolute_difference_in_changes_between_members_as_percent_of_their_mean_size": 55.3}, "rev-vdW-DF2 against r²SCAN+rVV10": {"on_each_member's_sign": {"agree": 2, "disagree": 0}, "on_each_pair's_order": {"agree": 1, "disagree": 0}, "mean_difference": -0.01, "mean_absolute_difference_as_percent_of_the_mean_size": 1.7, "mean_absolute_difference_in_changes_between_members_as_percent_of_their_mean_size": 5.3}, "ωB97M-V against r²SCAN+rVV10": {"on_each_member's_sign": {"agree": 2, "disagree": 0}, "on_each_pair's_order": {"agree": 1, "disagree": 0}, "mean_difference": 0.405, "mean_absolute_difference_as_percent_of_the_mean_size": 67.5, "mean_absolute_difference_in_changes_between_members_as_percent_of_their_mean_size": 65.8}, "RPBE against r²SCAN+rVV10": {"on_each_member's_sign": {"agree": 2, "disagree": 0}, "on_each_pair's_order": {"agree": 1, "disagree": 0}, "mean_difference": 0.945, "mean_absolute_difference_as_percent_of_the_mean_size": 157.5, "mean_absolute_difference_in_changes_between_members_as_percent_of_their_mean_size": 7.9}}}, {"quantity": "the adsorption energy, in eV", "methods_and_checks": ["Plane-wave PAW DFT on slabs in the DFT code, with no zero-point terms. A learned potential proposed the structures, r²SCAN+rVV10 converged them, and any other method is a single point on those. Where 17 saddles from the same search were set against experiments, mostly for small molecules on silicon and metals, r²SCAN+rVV10's energy from the gas was off by 0.38 eV on average (70% of their mean size), and too low in 16. Against seven measured activation energies of eliminations from silanes, halodisilanes and germanes in the gas, r²SCAN+rVV10 with zero-point terms was off by 0.18 eV on average (8%), and missed our mark on the changes between like reactions (0.28 eV off, or about 100% of their mean size). On those molecules ωB97M-V (7%) and CCSD(T) (5%) met our marks. The highest step of one atom's removal didn't predict the measured activation energies of eight whole etches of Si and SiO₂, and missed our mark. Three of those, all by halogens or their atoms, had a stage for which no path to a stable product was found, and the other five were off by 0.8 eV on average (about 80%). RPBE has no dispersion term, so can put a state that dispersion binds, as it does a large adsorbed molecule, far too high. The methods' agreement is therefore also counted without it."], "members": [{"member": "Ge(100)-(2×1), with one SH and one H on each dimer, and every SH on the same side of the row; site 2; (*Ge)₂(*GeH)Ge(SH); bond to *Ge (a back bond)", "r²SCAN+rVV10": -1.11, "HSE06-D3(BJ)": -1.02, "rev-vdW-DF2": -0.99, "RPBE": -0.42, "ωB97M-V": -1.02}, {"member": "Ge(100)-(2×1), with one SH and one H on each dimer, and every SH on the same side of the row; site 2; (*Ge)₂(*GeH)Ge(SH); bond to *GeH (a dimer bond)", "r²SCAN+rVV10": -1.16, "HSE06-D3(BJ)": -1.05, "rev-vdW-DF2": -1.03, "RPBE": -0.39, "ωB97M-V": -1.06}], "agreement": {"margin": 0.03, "all methods but RPBE": {"on_each_member's_sign": {"agree": 2, "disagree": 0}, "on_each_pair's_order": {"agree": 0, "disagree": 0, "too_close_to_tell": 1}}, "all methods": {"on_each_member's_sign": {"agree": 2, "disagree": 0}, "on_each_pair's_order": {"agree": 0, "disagree": 0, "too_close_to_tell": 1}}, "HSE06-D3(BJ) against r²SCAN+rVV10": {"on_each_member's_sign": {"agree": 2, "disagree": 0}, "on_each_pair's_order": {"agree": 0, "disagree": 0, "too_close_to_tell": 1}, "mean_difference": 0.1, "mean_absolute_difference_as_percent_of_the_mean_size": 8.8, "mean_absolute_difference_in_changes_between_members_as_percent_of_their_mean_size": 40.0}, "rev-vdW-DF2 against r²SCAN+rVV10": {"on_each_member's_sign": {"agree": 2, "disagree": 0}, "on_each_pair's_order": {"agree": 1, "disagree": 0}, "mean_difference": 0.125, "mean_absolute_difference_as_percent_of_the_mean_size": 11.0, "mean_absolute_difference_in_changes_between_members_as_percent_of_their_mean_size": 20.0}, "ωB97M-V against r²SCAN+rVV10": {"on_each_member's_sign": {"agree": 2, "disagree": 0}, "on_each_pair's_order": {"agree": 1, "disagree": 0}, "mean_difference": 0.095, "mean_absolute_difference_as_percent_of_the_mean_size": 8.4, "mean_absolute_difference_in_changes_between_members_as_percent_of_their_mean_size": 20.0}, "RPBE against r²SCAN+rVV10": {"on_each_member's_sign": {"agree": 2, "disagree": 0}, "on_each_pair's_order": {"agree": 0, "disagree": 0, "too_close_to_tell": 1}, "mean_difference": 0.73, "mean_absolute_difference_as_percent_of_the_mean_size": 64.3, "mean_absolute_difference_in_changes_between_members_as_percent_of_their_mean_size": 160.0}}}, {"quantity": "the reaction energy, in eV", "methods_and_checks": ["Plane-wave PAW DFT on slabs in the DFT code, with no zero-point terms. A learned potential proposed the structures, r²SCAN+rVV10 converged them, and any other method is a single point on those. Where 17 saddles from the same search were set against experiments, mostly for small molecules on silicon and metals, r²SCAN+rVV10's energy from the gas was off by 0.38 eV on average (70% of their mean size), and too low in 16. Against seven measured activation energies of eliminations from silanes, halodisilanes and germanes in the gas, r²SCAN+rVV10 with zero-point terms was off by 0.18 eV on average (8%), and missed our mark on the changes between like reactions (0.28 eV off, or about 100% of their mean size). On those molecules ωB97M-V (7%) and CCSD(T) (5%) met our marks. The highest step of one atom's removal didn't predict the measured activation energies of eight whole etches of Si and SiO₂, and missed our mark. Three of those, all by halogens or their atoms, had a stage for which no path to a stable product was found, and the other five were off by 0.8 eV on average (about 80%). RPBE has no dispersion term, so can put a state that dispersion binds, as it does a large adsorbed molecule, far too high. The methods' agreement is therefore also counted without it."], "members": [{"member": "Ge(100)-(2×1), with one SH and one H on each dimer, and every SH on the same side of the row; site 2; (*Ge)₂(*GeH)Ge(SH); bond to *Ge (a back bond)", "note": "It's to the lowest product found, which is at another bond or site than the path. The path's own is +0.37 eV in r²SCAN+rVV10.", "r²SCAN+rVV10": 0.13, "HSE06-D3(BJ)": 0.38, "rev-vdW-DF2": 0.23, "RPBE": 0.66, "ωB97M-V": 0.2}, {"member": "Ge(100)-(2×1), with one SH and one H on each dimer, and every SH on the same side of the row; site 2; (*Ge)₂(*GeH)Ge(SH); bond to *GeH (a dimer bond)", "r²SCAN+rVV10": -0.39, "HSE06-D3(BJ)": -0.21, "rev-vdW-DF2": -0.23, "RPBE": 0.21, "ωB97M-V": -0.46}], "agreement": {"margin": 0.03, "all methods but RPBE": {"on_each_member's_sign": {"agree": 2, "disagree": 0}, "on_each_pair's_order": {"agree": 1, "disagree": 0}}, "all methods": {"on_each_member's_sign": {"agree": 1, "disagree": 1}, "on_each_pair's_order": {"agree": 1, "disagree": 0}}, "HSE06-D3(BJ) against r²SCAN+rVV10": {"on_each_member's_sign": {"agree": 2, "disagree": 0}, "on_each_pair's_order": {"agree": 1, "disagree": 0}, "mean_difference": 0.215, "mean_absolute_difference_as_percent_of_the_mean_size": 82.7, "mean_absolute_difference_in_changes_between_members_as_percent_of_their_mean_size": 13.5}, "rev-vdW-DF2 against r²SCAN+rVV10": {"on_each_member's_sign": {"agree": 2, "disagree": 0}, "on_each_pair's_order": {"agree": 1, "disagree": 0}, "mean_difference": 0.13, "mean_absolute_difference_as_percent_of_the_mean_size": 50.0, "mean_absolute_difference_in_changes_between_members_as_percent_of_their_mean_size": 11.5}, "ωB97M-V against r²SCAN+rVV10": {"on_each_member's_sign": {"agree": 2, "disagree": 0}, "on_each_pair's_order": {"agree": 1, "disagree": 0}, "mean_difference": 0.0, "mean_absolute_difference_as_percent_of_the_mean_size": 26.9, "mean_absolute_difference_in_changes_between_members_as_percent_of_their_mean_size": 26.9}, "RPBE against r²SCAN+rVV10": {"on_each_member's_sign": {"agree": 1, "disagree": 1}, "on_each_pair's_order": {"agree": 1, "disagree": 0}, "mean_difference": 0.565, "mean_absolute_difference_as_percent_of_the_mean_size": 217.3, "mean_absolute_difference_in_changes_between_members_as_percent_of_their_mean_size": 13.5}}}]}